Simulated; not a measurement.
{"formula": "La3PdC", "space_group": "C2/m", "property": "plasma frequency and Fermi velocity", "method": {"name": "r²SCAN", "program": "The DFT code and BoltzTraP2 26.3.1", "known_error": "In our tests on 28 metals, its plasma frequencies missed the measured ones by 13% in the median and were mostly too high, most of all in the magnets Fe and FeSn, at 1.7 and 2.6 times the measured."}, "notes": ["BoltzTraP2 interpolated the bands from 4591 irreducible k-points. The sums over the Fermi surface are at 300 K, without spin–orbit coupling. The plasma frequency is Drude's, unscreened. All electrons are taken to have one mean free path λ, which isn't calculated. Correlations that make electrons heavier are left out."], "values": {"plasma_frequency_eV": 1.92, "rms_fermi_velocity_1e5_m_per_s": 2.15, "resistivity_times_mean_free_path_1e-16_ohm_m2": 31.1, "lowest_plasma_frequency_eV": 1.74, "highest_plasma_frequency_eV": 2.08, "resistivity_times_mean_free_path_along_best_axis_1e-16_ohm_m2": 26.5, "resistivity_times_mean_free_path_along_worst_axis_1e-16_ohm_m2": 37.4}, "structure": {"cell": {"a": 14.433, "b": 3.86, "c": 9.555, "beta": 93.46}, "sites": [["La", "4i", 0.0482, 0, 0.1929], ["La", "4i", 0.2351, 0, 0.8179], ["La", "4i", 0.3563, 0, 0.4869], ["Pd", "4i", 0.4022, 0, 0.0485], ["C", "4i", 0.1996, 0, 0.3466]], "relaxed_in": "r²SCAN", "starting_structure": "a calculated one from the Alexandria database"}, "ground_state": {"method": "r²SCAN", "program": "dft", "energy_above_hull_meV_per_atom": 52, "magnetic_order": "none"}, "notes_on_the_results": {"notes": ["The plasma frequency is 2.08 eV along b, 1.93 at 10° from [101] and 1.74 at 21° from c, with a root mean square of 1.92. On their own k-mesh, these sums have 0.81 states per eV and atom at the Fermi level.", "The resistivity times λ is 26.5 × 10⁻¹⁶ Ω m² along b, 31.4 at 9° from [101] and 37.4 at 22° from c, with a harmonic mean of 31.1."]}, "run_times": {"this_property": ["r²SCAN single point with band energies, 12 runs (10 atoms, 160 k-points): from 14 s (bands at 85 k-points) to 58 s (bands at 1,530 k-points) on 16 vCPUs, summing to 6.5 min.", "BoltzTraP2, band interpolation and Boltzmann transport, 4 runs (10 atoms, 6 bands): from 2 s (85 irreducible k-points) to 11 s (1,667 irreducible k-points) on 4 vCPUs (AMD EPYC), summing to 18 s.", "BoltzTraP2, band interpolation and Boltzmann transport (10 atoms, 6 bands, 4,591 irreducible k-points): 51 s on 32 vCPUs (AMD EPYC).", "Together these used 2.2 vCPU-hours."]}}